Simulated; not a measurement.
{"formula": "PtCu3", "space_group": "I4/mmm", "property": "optical response and colour of a metal", "method": {"name": "r²SCAN", "program": "dft", "known_error": "In our tests on 21 metals, its reflectance near 633 nm missed the measured one by 4 percentage points in the median, but by 19 to 28 in copper, TiN and AuAl₂, and in an earlier test by 38 in VN."}, "notes": ["The spectrum is that of independent particles, without local fields or spin–orbit coupling. The free electrons' damping isn't calculated, but taken as 0.1 eV. The transitions between bands are smeared by 0.1 eV, and their lifetimes, which would smooth peaks and dips, are left out.", "A reflectance is a flat surface's at normal incidence, and the colour is that of its mirror reflection in daylight. They and ε are means over polarisations. The film is free-standing and has that mean ε, and the sunlight is AM1.5G. The sphere is far smaller than the wavelength, and a value for a range is a mean over photon energy.", "r²SCAN puts the filled d bands of Cu too high, so any transitions from them begin too low, in a true metal by some tenths of an eV.", "The lowest plasmon is taken as the first energy at which ε₁ rises through zero with an ε₂ under 2, or under 5 if that zero is sharp."], "structure": {"cell": {"a": 3.72, "c": 14.45}, "sites": [["Pt", "4e", 0, 0, 0.1248], ["Cu", "4c", 0, 0.5, 0], ["Cu", "4d", 0, 0.5, 0.25], ["Cu", "4e", 0, 0, 0.3743]], "relaxed_in": "r²SCAN", "starting_structure": "a calculated one from the Alexandria database"}, "values": {"unscreened_plasma_energy_of_free_electrons_eV": 5.52, "least_unscreened_plasma_energy_over_polarisations_eV": 5.35, "polarisation_of_plasmon_and_onset": "none, as they are those of the mean ε", "lowest_plasmon_eV": null, "interband_onset_eV": null, "reflectance_percent": {"450 nm": 58, "550 nm": 64, "633 nm": 67, "650 nm": 68}, "permittivity_at_633_nm": {"ε1": -12, "ε2": 19}, "interband_ε2": {"0.5 eV": 78, "0.75 eV": 54, "1 eV": 40, "1.25 eV": 37, "1.5 eV": 26, "2 eV": 18, "3 eV": 10, "5 eV": 4.9}, "plasmonic_quality_−ε1/ε2_at_633_nm": 0.62, "colour_CIELAB": {"L*": 84, "a*": 0, "b*": 5, "C*": 5}, "sunlight_absorbed_by_an_opaque_piece_percent": 31, "daylight_through_a_10_nm_film_percent": 25, "width_of_hyperbolic_range_eV": 0.0, "absorption_of_a_small_sphere_in_water_um2_per_um3": {"400 to 700 nm": 19, "700 to 1350 nm": 3.9}, "mean_interband_ε2_from_800_to_2500_nm": 44}, "ground_state": {"method": "r²SCAN", "program": "dft", "energy_above_hull_meV_per_atom": 0, "magnetic_order": "none"}, "notes_on_the_results": {"notes": ["The free electrons' plasma energy is 5.52 eV (5.6 across c and 5.3 along c). The mean ε₁ first rises through zero at 5.17 eV, but with an ε₂ of 4.9 that is too damped to count as a plasmon. With such a loss a zero counts only if its width is under a fifth of its energy, and this one's width is 3.48 eV. The mean ε has no plasmon up to 24 eV.", "Up to 8 eV, the mean ε₂ of the transitions between bands has a local peak of 6.1 at 5.7 eV. It is already over 1 at 0.3 eV, the lowest energy that is looked at, so no onset is given.", "Between 0.5 and 5 eV, a small sphere of it in water absorbs with its most prominent peak at 4.68 eV, where its cross-section for each volume is 81 μm² per μm³ and ε is −0.98 + 4.7i for the polarisation that absorbs most. The sphere's plasmon needs ε₁ near −3.5 and a small ε₂.", "From 5.10 eV to 5.26 eV, ε₁ is negative for one polarisation and positive for another, and that is the widest of several such stretches. But to count as hyperbolic it has to be larger in size than ε₂ in both, and no such range is 0.05 eV wide. Within that stretch it comes nearest at 5.14 eV, where ε is −0.23 + 5.1i across c and 0.24 + 4.5i along c."]}, "run_times": {"this_property": ["r²SCAN single point with independent-particle optics (8 atoms, 576 k-points, 120 bands, k·p interpolation between the k-points): 59 s on 4 vCPUs (AMD EPYC)."]}}